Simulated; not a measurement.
{"formula": "PtAt2Br2", "space_group": "Cmmm", "property": "relaxed structure and formation energy", "method": {"name": "r²SCAN+rVV10", "program": "our DFT code", "known_error": "On crystals of molecules or chains in our tests, it missed measured formation enthalpies by 0.07 eV per atom and volumes by 3% on average."}, "notes": ["A learned potential took the relaxation's first steps, and DFT finished it. No distortion of lower symmetry was looked for, except any that an order of spins or orbitals brings, so the crystal may be unstable against one.", "The values with spin–orbit coupling rest on a further run, with no atom moved. All the others leave it out. In our tests on six compounds, our DFT code and VASP differed by 0.01 eV per atom on average in the coupling's effect on the formation energy. The states at the Fermi level that it has with the coupling are averaged over about 0.1 eV.", "The hull is built from a list of measured and predicted phases of these elements, in the same method. Most of those were relaxed by a learned potential and then loosely by DFT, which in a few left the potential's cell as it was.", "Our list of phases has no other structure of this formula, so none was compared.", "Nearly all the compounds of At from which the hull is built are copies of like elements' compounds, so a missing competing phase is likelier than usual.", "Spin–orbit coupling, left out unless a result names it, is strong in At. In our r²SCAN tests it raised four astatides' formation energies by 0.2 eV per At atom, lowered KAtF₄'s by as much, and narrowed the astatides' gaps by up to 0.9 eV.", "Astatine has no stable isotope, so this crystal is radioactive.", "With spin–orbit coupling a gap in r²SCAN+rVV10 is usually too narrow, so it needn't be nearer the real one than the gap without."], "caution": "Some of these results are doubtful; see the notes after them.", "values": {"formation_energy_eV_per_atom": -0.227, "energy_above_hull_meV_per_atom": 0, "band_gap_eV": 0.22, "gap_is_direct": false, "least_direct_gap_eV": 0.24, "density_g_per_cm3": 8.22, "volume_Å3_per_atom": 31.3, "magnetic_order": "none", "formation_energy_with_spin_orbit_eV_per_atom": -0.252, "band_gap_with_spin_orbit_eV": 0.0, "states_at_fermi_level_with_spin_orbit_per_eV_per_atom": 0.05, "dimensions_of_bonding": 1, "is_polar": false, "nearest_neighbours_Å": {"Pt–Br": 2.49, "Pt–At": 2.77}, "neighbours": {"Pt": "2 Br at 2.49 Å (180° apart) and 4 At at 2.77 Å [PtBr₂At₄ octahedron, angles 85 to 95°]", "At": "2 Pt at 2.77 Å (95° apart)", "Br": "1 Pt at 2.49 Å"}, "lowest_mixture_of_other_formulas": [{"formula": "PtAt3Br", "space_group": "Cc", "share_of_atoms": 0.5, "formation_energy_eV_per_atom": -0.136, "structure_is_by_analogy": true}, {"formula": "PtBr3", "space_group": "R-3", "share_of_atoms": 0.4, "formation_energy_eV_per_atom": -0.322, "structure_is_from": "the Materials Project"}, {"formula": "At", "share_of_atoms": 0.1}], "energy_above_that_mixture_meV_per_atom": -30}, "structure": {"cell": {"a": 8.359, "b": 9.146, "c": 4.094}, "sites": [["Pt", "2a", 0, 0, 0], ["At", "4j", 0, 0.2048, 0.5], ["Br", "4g", 0.2981, 0, 0]], "relaxed_in": "r²SCAN+rVV10", "before_relaxation": {"source": "a guess, made by putting other elements into another crystal's structure, with its cell estimated from like compounds, by learned potentials and a fit to DFT's volumes", "space_group": "Cmmm", "cell": {"a": 8.437, "b": 9.192, "c": 4.05}, "sites": [["Pt", "2a", 0, 0, 0], ["At", "4j", 0, 0.2073, 0.5], ["Br", "4g", 0.2958, 0, 0]]}}, "notes_on_the_results": {"notes": ["With a gap as narrow as this crystal's, r²SCAN+rVV10 can put the wrong valley lowest, as it does in Ge.", "The strongest bonds, judged by their lengths, form chains, and the shortest contact between those is Br–Br at 3.38 Å.", "The formation energy is relative to fcc Pt, solid At₂ (a calculated form, as the solid has never been made) and solid Br₂.", "The relaxed crystal is itself among the listed phases, one built by analogy with a form of PtI₂Br₂.", "No moments survive from a start with parallel spins.", "The band gap is indirect, from the zone-boundary point k = (0, 1, 0) to the zone-boundary point k = (0, 0, 0.5). The least direct gap lies at the zone-boundary point k = (0, 1, 0). Here k is in the reciprocal axes of the conventional cell.", "With spin–orbit coupling it has no gap, as the valence and conduction bands overlap by at least 0.10 eV.", "In r²SCAN+rVV10, a gap as narrow as this crystal's is often half the real one, or less."]}, "run_times": {"relaxation_and_ground_state": ["The learned potential PET-MAD, first guess at the structure, which DFT may not use (5 atoms): 15 s on 4 vCPUs (AMD EPYC).", "Our DFT code, r²SCAN+rVV10 single point, 5 runs (5 atoms): from 9 s (72 k-points, light settings) to 30 s (54 k-points, spin-polarised) on 4 vCPUs (Intel Xeon), summing to 89 s.", "Our DFT code, r²SCAN+rVV10 relaxation (5 atoms, 128 k-points, 19 steps): 5.3 min on 4 vCPUs (Intel Xeon).", "Our DFT code, r²SCAN+rVV10 relaxation (5 atoms, 252 k-points, 11 steps): 60 s on 16 vCPUs (Intel Xeon).", "Our DFT code, r²SCAN+rVV10 single point with band energies, 4 runs (5 atoms, 144 k-points): from 15 s (bands at 17 k-points) to 39 s (bands at 160 k-points) on 4 vCPUs (Intel Xeon), summing to 94 s.", "Our DFT code, r²SCAN+rVV10+SOC single point with band energies (5 atoms, 72 k-points, bands at 10 k-points): 72 s on 4 vCPUs (Intel Xeon).", "Our DFT code, r²SCAN+rVV10+SOC single point with density of states (5 atoms, 128 k-points, 1,024-point k-mesh for the density of states): 90 s on 16 vCPUs (Intel Xeon).", "Together these used 79 vCPU-minutes."]}}